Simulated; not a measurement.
{"formula": "C9H12N4S", "space_group": "P-1", "property": "effective masses", "method": {"name": "r²SCAN+rVV10 without spin–orbit coupling or phonons, as the bare bands' conductivity masses, averaged over each edge's carriers at 300 K", "program": "The DFT code and BoltzTraP2 26.3.1"}, "notes": ["A carrier's mass is the harmonic mean over directions.", "The distance to the next band is the least at one k-point, among the states within 0.1 eV of the edge.", "A density-of-states mass gives the effective density of states at 300 K, and can lie under the conductivity mass where a band isn't parabolic.", "Values are capped at 50 mₑ. A heavier mass is only rough, and the interpolation's noise can make it far too light.", "Coordinates of k are in the reciprocal axes of the conventional cell.", "The remaining notes are on the crystal's structure and ground state.", "In a crystal of molecules, the gap in r²SCAN+rVV10 was typically 35 to 45% narrower than by G₀W₀ in our tests."], "values": {"electron_mass_mₑ": 46, "electron_masses_by_direction_mₑ": {"at 13° from [111]": 28, "at 4° from [10−1]": 48, "at 14° from [1−11]": "over 50"}, "electron_density_of_states_mass_mₑ": 18, "effective_density_of_conduction_states_at_300_K_per_cm3": 1.9e+21, "conduction_bottom_at": "Γ", "distance_to_the_next_conduction_band_eV": 0.07, "hole_mass_mₑ": 23, "hole_masses_by_direction_mₑ": {"at 3° from c": 9.1, "at 13° from the normal to the bc plane": "over 50", "at 5° from the normal to the ac plane": "over 50"}, "hole_density_of_states_mass_mₑ": 19, "effective_density_of_valence_states_at_300_K_per_cm3": 2e+21, "valence_top_at": "zone-boundary point k = (0, 0.5, 0)", "distance_to_the_next_valence_band_eV": 0.0}, "structure": {"cell": {"a": 7.203, "b": 7.361, "c": 9.517, "alpha": 96.87, "beta": 108.99, "gamma": 95.27}, "sites": [["C", "2i", 0.1623, 0.3497, 0.0593], ["C", "2i", 0.1804, 0.0787, 0.8897], ["C", "2i", 0.2087, 0.1629, 0.0364], ["C", "2i", 0.2278, 0.902, 0.8667], ["C", "2i", 0.246, 0.4814, 0.4456], ["C", "2i", 0.2735, 0.1814, 0.5302], ["C", "2i", 0.2957, 0.8125, 0.9906], ["C", "2i", 0.3133, 0.9025, 0.1322], ["C", "2i", 0.3197, 0.4702, 0.7115], ["H", "2i", 0.1063, 0.4116, 0.9584], ["H", "2i", 0.1177, 0.1521, 0.7967], ["H", "2i", 0.1273, 0.1213, 0.4501], ["H", "2i", 0.1773, 0.4824, 0.7279], ["H", "2i", 0.2101, 0.8345, 0.7542], ["H", "2i", 0.2632, 0.2473, 0.2993], ["H", "2i", 0.2931, 0.1286, 0.6351], ["H", "2i", 0.3315, 0.6731, 0.9785], ["H", "2i", 0.3544, 0.8327, 0.2299], ["H", "2i", 0.3888, 0.138, 0.4873], ["H", "2i", 0.4031, 0.6076, 0.7323], ["H", "2i", 0.4034, 0.386, 0.7896], ["N", "2i", 0.1703, 0.4526, 0.1821], ["N", "2i", 0.2271, 0.38, 0.3098], ["N", "2i", 0.2742, 0.0746, 0.156], ["N", "2i", 0.2891, 0.3825, 0.5595], ["S", "2i", 0.2187, 0.7066, 0.4663]], "relaxed_in": "r²SCAN+rVV10", "starting_structure": "a measured one from the Crystallography Open Database"}, "ground_state": {"method": "r²SCAN+rVV10", "program": "dft", "energy_above_hull_meV_per_atom": 228, "magnetic_order": "none"}, "notes_on_the_results": {"notes": ["Electrons, whose edge lies at Γ: 28.3 mₑ at 13° from [111], 47.9 at 4° from [10−1] and 110 at 14° from [1−11], with a harmonic mean of 45.7. Their density-of-states mass, with all bands and valleys, is 18.1 mₑ. At the edge's own wavevector, the next band lies 0.21 eV higher. Among the states within 0.1 eV of the edge, that vertical distance falls to about 0.07 eV.", "The valence band comes within 0.02 eV of its top at Γ too.", "Holes, whose edge lies at the zone-boundary point k = (0, 0.5, 0): 9.14 mₑ at 3° from c, 71 at 13° from the normal to the bc plane and 110 at 5° from the normal to the ac plane, with a harmonic mean of 22.6. Their band comes within 0.02 eV of that edge at Γ, where the gap counts as direct. Their density-of-states mass, with all bands and valleys, is 18.7 mₑ. At the edge's own wavevector, the next band lies 0.03 eV lower. Among the states within 0.1 eV of the edge, that vertical distance falls to zero."], "on_the_method": {"known_error": "We have no test on crystals of molecules or on bands as narrow as its electrons' and holes', whose masses depend strongly on the functional, and whose real carriers often hop as small polarons."}}, "run_times": {"this_property": ["r²SCAN+rVV10 single point with band energies, 6 runs (52 atoms, 24 k-points): from 10 s (bands at 7 k-points) to 44 s (bands at 320 k-points) on 16 vCPUs (AMD EPYC), summing to 2.5 min.", "BoltzTraP2, band interpolation and Boltzmann transport (52 atoms, 7 bands, 333 irreducible k-points): 4 s on 4 vCPUs (AMD EPYC).", "Together these used 40 vCPU-minutes."]}}